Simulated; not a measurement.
{"fragment": "CH3C(CH)NCHCHNC(CH2)CH3", "formula": "C8H11N2", "face": "NiAl(110)", "about": "Part of a network of reactions for the thermal atomic layer deposition of NiAl on itself. The slab was cut from the crystal at rev-vdW-DF2's lattice (a = 2.881 Å), and is 6.2 Å thick, with its lowest 50% of atoms held and Al and Ni outermost. In rev-vdW-DF2 it had the lowest surface energy of 8 endings of 5 low-index faces that aren't polar, each in its smallest cell, at chemical potentials midway between those of the film's equilibria with its two neighbouring solids. In rev-vdW-DF2's tests of this slab with Cl, CO and an adatom, a finer k-mesh than the energies' moved an energy of adsorption by up to 0.02 eV (1.2%), a wider cell (where the site was the same) by 0.01 eV (1.1%), and more held layers by 0.04 eV (2.9%), where the percentages are of those energies' mean size.", "method": "Plane-wave PAW DFT. rev-vdW-DF2 made the structures and vibrations, from starts that learned potentials proposed, and r²SCAN+rVV10, optB88-vdW and RPBE are single points on those structures. optB88-vdW is close kin to rev-vdW-DF2, so their agreement shows little, and RPBE has no dispersion, so it binds large fragments too weakly. A star marks what is adsorbed. Each fragment is alone in its cell on a clean face, where a film that grows is crowded and rough. Energies are electronic, with no zero-point energy unless they say so. The slab is Al56Ni56, with its lowest 56 atoms held, in a cell of 1.64 nm² by 22.5 Å, with a dipole correction. Its k-mesh is 2×2 shifted for structures and 3×3 for energies, which are extrapolated from a Gaussian smearing of 0.2 eV. Each energy had a search for lower electronic states. rev-vdW-DF2's also tested for a magnet, and the other methods have spin only where it found one. Free molecules and solids were relaxed in rev-vdW-DF2 too, in cells and meshes of their own, and each method has one cutoff for them and the slab. Atoms count as bonded within 1.22 times the sum of their covalent radii plus 0.1 Å, and hollows of different stacking aren't told apart. Wavenumbers are with the slab held still, so by the reduced mass the stretch of a bond to one of its atoms is too low, by up to about half where that atom is much the lighter.", "search": "The learned potential PET-MAD relaxed 112 starts, which were made by docking it at random sites. It then tried 96 changes to the lowest. Another learned potential relaxed 144 more starts. DFT relaxed 4 of the proposed structures.", "known_errors": ["Against 9 binding energies of H, O and small molecules on Ru, Rh and Ir, derived from measurements, the mean absolute error was 0.33 eV (29% of the mean size) in rev-vdW-DF2, 0.49 (43%) in r²SCAN+rVV10, 0.33 (29%) in optB88-vdW and 0.29 (25%) in RPBE. In rev-vdW-DF2, all of them were too strong. RPBE's error is mostly that of NH₃ and two alkanes, which it binds too weakly or not at all. In rev-vdW-DF2, 7 differences between them of over 0.2 eV (0.61 on average) were 25% off, and 100% had the right sign. So rev-vdW-DF2 missed our pass mark (0.2 eV and 25%, with differences under 50% off and 85% right in sign). Trends between faces are barely tested. No measured case had a halogen, a precursor or a large ligand, or was on Mo or a compound.", "A random 75 early fragments were searched again, about three times as hard and from another seed. In rev-vdW-DF2 that found a state over 0.1 eV lower (3% of a mean formation energy) in 6 of them, by at most 0.8 eV. The larger ones among them had had about 50 to 65 starts on PET-MAD, where later ones have 112."], "first_starts_that_became_something_else_on_PET-MAD": {"cyclo[C(CH3)CH2N(C(CH)(CH3))CHCHN]*": 3, "cyclo[C(CH3)CHCH(NC(CH2)(CH3))CHN]*": 2, "cyclo[C(CH3)CHN(C(CH2)(CH3))CHCHN]*": 2, "CH3C(CH2)NCHCNC(CH2)CH3*": 1, "others": 1}, "formation_energy_eV": {"reaction": "8 CH4(g) + 2 NH3(g) → CH3C(CH)NCHCHNC(CH2)CH3* + 13.5 H2(g)", "rev-vdW-DF2": 8.55, "r²SCAN+rVV10": 9.56, "optB88-vdW": 8.37, "RPBE": 11.97, "range": "3.60 eV, 37% of their mean size (1.19 eV without RPBE)", "signs": "agree"}, "in_rev-vdW-DF2": {"bonded": "C to 1 Al and 1 Ni; N to 1 Al (×2); C to 1 Ni (×2); C to 1 Al", "bonds_to_the_slab_Å": {"C1–Ni(s)": [2.0], "C1–Al(s)": [2.13], "N8–Al(s)": [1.88], "C9–Ni(s)": [2.19], "C11–Ni(s)": [2.11], "N13–Al(s)": [1.97], "C15–Al(s)": [2.2]}, "own_bonds_Å": {"C1–C3": 1.41, "C3–C4": 1.5, "C3–N8": 1.36, "N8–C9": 1.4, "C9–C11": 1.41, "C11–N13": 1.42, "N13–C14": 1.34, "C14–C15": 1.43, "C14–C18": 1.5}, "bader_charge_e": -2.09, "bader_charges_e": {"C1": -0.69, "C3": 0.45, "C4": 0.02, "N8": -1.41, "C9": 0.29, "C11": 0.25, "N13": -1.36, "C14": 0.51, "C15": -0.46, "C18": 0.01}, "work_function_eV": {"clean": 4.87, "with_it": 3.93}, "d_band_centre_of_the_bonded_atoms_when_clean_eV": -1.54, "largest_move_of_a_slab_atom_Å": 0.31, "poses_and_their_eV_above_it_on_the_structures_mesh": [["C to 1 Al and 1 Ni; N to 1 Al (×2); C to 1 Ni (×2); C to 1 Al", 0.0], ["C to 1 Al and 1 Ni; C to 1 Ni (×4); N to 1 Al and 1 Ni; N to 1 Al; C to 1 Al and 2 Ni", 0.06], ["C to 1 Al and 1 Ni; N to 1 Al; N to 1 Al and 1 Ni; C to 1 Ni (×2)", 0.09], ["C to 1 Al and 2 Ni; C to 1 Ni (×3); N to 1 Al (×2); C to 1 Al", 0.19]], "structure_Å": "C1 0.00 0.00 1.61; H2 0.88 0.04 2.26; C3 -1.20 0.31 2.28; C4 -1.22 0.95 3.64; H5 -1.98 0.50 4.29; H6 -0.24 0.88 4.12; H7 -1.46 2.03 3.55; N8 -2.38 0.07 1.65; C9 -3.61 0.66 1.96; H10 -3.59 1.63 2.46; C11 -4.85 -0.02 1.98; H12 -5.65 0.50 2.51; N13 -4.99 -1.42 1.81; C14 -5.92 -2.11 2.49; C15 -6.07 -3.51 2.22; H16 -6.75 -4.05 2.88; H17 -5.13 -4.06 2.06; C18 -6.87 -1.43 3.42; H19 -6.32 -0.96 4.26; H20 -7.44 -0.64 2.91; H21 -7.58 -2.15 3.84; Al(s) 0.17 1.46 0.06; Ni(s) 0.26 -1.07 -0.07; Al(s) -2.13 -0.40 -0.16; Ni(s) -4.64 0.77 0.03; Al(s) -4.49 -2.00 0.00; Al(s) -6.93 -3.62 0.19"}, "run_times": ["a search for a fragment's poses with the learned potential PET-MAD (133 atoms): 1,047 s on 16 vCPUs (AMD EPYC).", "relaxations with a learned potential, and not DFT (133 atoms): 20 s on one shared H100.", "rev-vdW-DF2 relaxation of a slab, 5 runs (112 to 133 atoms): 39 to 511 s each on 16 vCPUs (AMD EPYC, Intel Xeon).", "rev-vdW-DF2 single point on a slab, with a search for lower electronic states, 4 runs (112 to 133 atoms): 38 to 722 s each on 16 vCPUs (AMD EPYC).", "r²SCAN+rVV10 single point on a slab, with a search for lower electronic states, 2 runs (112 to 133 atoms): 288 to 398 s each on 16 vCPUs (AMD EPYC, Intel Xeon).", "optB88-vdW single point on a slab, with a search for lower electronic states, 2 runs (112 to 133 atoms): 68 to 101 s each on 16 vCPUs (AMD EPYC).", "RPBE single point on a slab, with a search for lower electronic states, 2 runs (112 to 133 atoms): 51 to 78 s each on 16 vCPUs (AMD EPYC).", "rev-vdW-DF2 force constants of an adsorbate by finite differences in the DFT code, 4 runs (133 atoms): 983 to 1,247 s each on 16 vCPUs (AMD EPYC)."]}